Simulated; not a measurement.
{"formula": "Ba2ZrO4", "space_group": "I4/mmm", "property": "thermal expansion", "method": {"name": "the quasi-harmonic approximation to first order (Grüneisen's relation), by finite displacements in r²SCAN", "program": "The DFT code for the forces and stresses, with our own scripts for the phonons and their sums", "known_error": "In our test of r²SCAN on 31 insulators without moments, mostly simple and all bonded in three dimensions, the mean coefficient near 300 K was typically 9% from the measured one, and nine in ten were within 20%, while the seven whose axes were compared, all uniaxial, were typically 1 × 10⁻⁶/K off along an axis and 4 at worst, which a crystal that expands more may exceed."}, "notes": ["The phonons are frozen waves at 2 special wavevectors, in supercells of up to 28 atoms, with the crystal pulled and pushed by up to 0.8%.", "The modes and the stiffness are kept as at 0 K, so above 300 K a real crystal's coefficient usually rises further than these do.", "The full quasi-harmonic approximation, which lets the crystal soften as it swells, tends to overshoot in insulators. Here the full approximation takes each frequency as a straight line in the strain. In our test on seven cubic crystals, a fifth to a third of its rise over the first-order value came from that simplification.", "In our test, a finer set of wavevectors typically moved the Grüneisen parameter of a group of modes by under 0.1, but by up to 0.4, and its mean frequency by up to 6%.", "The listed modes are at the volume of 0 K, and their Grüneisen parameters are for pressure from all sides. A single mode's is less sure than a group's, above all at a low frequency.", "Left out are defects, melting and other changes of phase, and any anharmonicity beyond the modes' shift with strain.", "A mean coefficient is over the directions, and at one temperature unless a range is named. The bulk moduli are Reuss's bound. Those at 0 and 300 K are the static lattice's at those temperatures' volumes, so they have only the softening that comes from swelling. The modes are grouped by frequency, and their Grüneisen parameters are weighted by heat capacity. Those, the thermal pressures and any compliances are at the volume of 0 K with zero-point motion, and the mean coefficient is the thermal pressure over three times the modulus there.", "Wavevectors q are in the reciprocal axes of the conventional cell.", "The remaining notes are on the crystal's structure and ground state.", "The gap in r²SCAN is typically 20 to 30% too narrow, by our tests."], "values": {"mean_linear_expansion_at_300_K_1e-6_per_K": 10.3, "expansion_by_axis_at_300_K_1e-6_per_K": {"a": 9.2, "b": 9.2, "c": 12.5}, "thermal_pressure_by_axis_at_300_K_MPa_per_K": {"a": 3.5, "b": 3.5, "c": 3.7}, "compliances_at_0_K_per_TPa": {"S11 + S12": 4.32, "S13": -1.54, "S33": 6.3}, "mean_linear_expansion_by_temperature_1e-6_per_K": {"100 K": 7.2, "200 K": 9.4, "300 K": 10.3, "400 K": 10.8, "500 K": 11.1, "700 K": 11.3, "1000 K": 11.4, "1300 K": 11.5}, "mean_linear_expansion_from_300_to_1000_K_1e-6_per_K": 11.2, "fully_quasi_harmonic_expansion_at_300_K_1e-6_per_K": 11.1, "mean_gruneisen_parameter_at_300_K": 1.69, "mean_frequency_by_third_of_the_modes_cm-1": {"lowest": 93, "middle": 204, "highest": 458}, "gruneisen_parameter_by_third_of_the_modes": {"lowest": 2.6, "middle": 1.2, "highest": 1.0}, "part_of_mean_expansion_by_third_of_the_modes_1e-6_per_K": {"lowest": 6.1, "middle": 2.6, "highest": 1.6}, "thermal_pressure_at_300_K_MPa_per_K": 3.5, "zero_point_swelling_percent_of_volume": 0.51, "volume_at_300_K_Å3_per_atom": 17.15, "density_at_300_K_g_per_cm3": 5.95, "static_bulk_modulus_GPa": 116, "bulk_modulus_at_0_K_GPa": 114, "bulk_modulus_at_300_K_GPa": 111, "heat_capacity_at_constant_pressure_at_300_K_J_per_K_mol_atoms": 21.8, "specific_heat_at_300_K_J_per_g_K": 0.355, "calculated_wavevectors": [{"at": "q = (1/4, 1/4, 1/2)", "percent_of_zone": 50.0, "modes_as_cm-1_and_gruneisen_parameter": [[64, 2.7], [68, 3.5], [81, 4.2], [84, 2.5], [101, 1.8], [121, 2.5], [133, 0.9], [135, 2.5], [157, 1.5], [187, 0.65], [194, 1.53], [223, 0.42], [262, 0.84], [273, 0.64], [313, 0.15], [337, 0.63], [377, 0.43], [443, 1.34], [473, 1.42], [534, 2.23], [724, 1.44]]}, {"at": "q = (1/4, 1/4, 1)", "percent_of_zone": 50.0, "modes_as_cm-1_and_gruneisen_parameter": [[63, 3.8], [75, 3.4], [77, 4.4], [89, 2.3], [112, 2.2], [116, 2.3], [125, 0.3], [139, 2.4], [154, 1.9], [185, 1.51], [195, 0.64], [219, 0.36], [262, 0.93], [274, 0.6], [312, 0.18], [350, 0.51], [372, 0.52], [450, 1.18], [468, 1.57], [534, 2.23], [723, 1.43]]}]}, "measured": ["Measured: volume 17.16 Å³/atom (diffraction)."], "structure": {"cell": {"a": 4.196, "c": 13.474}, "sites": [["Ba", "4e", 0, 0, 0.3527], ["Zr", "2a", 0, 0, 0], ["O", "4c", 0, 0.5, 0], ["O", "4e", 0, 0, 0.1572]], "relaxed_in": "r²SCAN", "starting_structure": "a calculated one from the Materials Project"}, "ground_state": {"method": "r²SCAN", "program": "dft", "energy_above_hull_meV_per_atom": 0, "magnetic_order": "none"}, "notes_on_the_results": {"notes": ["The wavevectors were chosen by the learned potentials PET-OMAD and PET-MAD, which give 11.1 and 10.9 × 10⁻⁶/K for the mean coefficient, on structures that the potentials relaxed and DFT didn't. To judge by them, this set may miss the mean coefficient by 0.2 × 10⁻⁶/K, and an axis by 1.4.", "No mode at these wavevectors has a negative Grüneisen parameter.", "In DFT the crystal has no imaginary mode at the wavevectors that were calculated for these numbers, near the volume that zero-point motion gives it. It is stable throughout the zone in the learned potentials PET-OMAD, PET-MAD and PET-OMat, on structures that the potentials relaxed and DFT didn't.", "A separate calculation of its harmonic spectrum, by frozen waves, found no imaginary mode at its own wavevectors."]}, "run_times": {"this_property": ["The learned potential PET-OMAD, relaxation, and quasi-harmonic phonons in supercells (7-atom unit cell): 77 s on 4 vCPUs (AMD EPYC).", "The learned potential PET-MAD, relaxation, and quasi-harmonic phonons in supercells (7-atom unit cell): 2.2 min on 4 vCPUs (AMD EPYC).", "The learned potential PET-OMat, relaxation, and quasi-harmonic phonons in supercells (7-atom unit cell): 74 s on 4 vCPUs (Intel Xeon).", "r²SCAN single point, 14 runs (7 atoms, 243 k-points): 5 to 10 s each on 4 vCPUs, summing to 1.9 min.", "r²SCAN single point, 44 runs (28 atoms, 24 k-points): 7 to 20 s each on 16 vCPUs, summing to 7.7 min.", "Together these used 2.5 vCPU-hours."]}}